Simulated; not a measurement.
{"formula": "Sm(SeO3)Cl", "space_group": "Pnma", "property": "band gap under pressure", "method": {"name": "r²SCAN, from cells of slightly less and more volume with the shape and atoms relaxed, at 0 K", "program": "our DFT code", "known_error": "In our tests of r²SCAN on nine mostly stiff crystals without moments, the gap's dE/d ln V was on average 1.0 eV from the measured one and its dE/dP 7 meV per GPa, though a soft crystal's error per GPa can be many times that; none of those tests used our PAW files with 4f in the core."}, "notes": ["With 4f held in the core, the band edges are those of the other electrons, and the real crystal may have a 4f level between them.", "The remaining notes are on the crystal's structure and ground state.", "Sm is calculated as trivalent, with its 4f electrons held in the core, so their moment and levels are left out. Its PAW file is pslibrary's, regenerated with an added f projector that was set by agreement with VASP.", "Sm's empty 4f level may really lie below the conduction band, and narrow the gap.", "The gap in r²SCAN is usually too narrow, unless a real 4f level lies inside it."], "caution": "Some of these results are doubtful; see the notes after them.", "structure": {"cell": {"a": 7.38, "b": 7.104, "c": 8.974}, "sites": [["Sm", "4c", 0.1087, 0.25, 0.0382], ["Se", "4c", 0.213, 0.25, 0.6308], ["Cl", "4c", 0.4438, 0.25, 0.1823], ["O", "4c", 0.2519, 0.25, 0.8145], ["O", "8d", 0.143, 0.5754, 0.0688]], "relaxed_in": "r²SCAN", "starting_structure": "a calculated one from the Materials Project"}, "values": {"gap_slope_with_pressure_meV_per_GPa": -52.8, "gap_slope_with_log_volume_eV": 1.56, "least_direct_gap_slope_with_log_volume_eV": null, "hydrostatic_bulk_modulus_GPa": 29.5}, "ground_state": {"method": "r²SCAN", "program": "our DFT code", "energy_above_hull_meV_per_atom": 0, "band_gap_eV": 5.03, "magnetic_order_without_4f_moments": "none"}, "notes_on_the_results": {"notes": ["With 2% less and more volume (steps of 0.02 in ln V), and the shape and atoms relaxed, the pressure changes by +0.65 and −0.53 GPa, which is a bulk modulus of 29.5 GPa. Each 1% of volume changes a by 0.96%, b by 0.13% and c by −0.09%.", "The r²SCAN gap changes by −33 meV when squeezed and by +30 meV when stretched, so dE/d ln V is 1.56 eV and dE/dP is −52.8 meV per GPa.", "The least direct gap changes by −45 meV when squeezed and by +33 meV when stretched. Those make no single slope. The squeezed side alone gives a dE/d ln V of 2.24 eV and the stretched side 1.63, and neither counts as a result."]}, "run_times": {"this_property": ["Our DFT code, r²SCAN relaxation in a fixed cell, 6 runs (24 atoms, 96 k-points): from 18 s (4 steps) to 51 s (6 steps) on 16 vCPUs, summing to 3.1 min.", "Our DFT code, r²SCAN single point with band energies, 3 runs (24 atoms, 24 k-points, bands at 31 k-points): 14 to 24 s each on 16 vCPUs (Intel Xeon), summing to 52 s.", "Together these used 64 vCPU-minutes."]}}